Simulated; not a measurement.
{"formula": "CdInSbTe", "space_group": "R3m", "property": "point defect", "of": {"defect": "Mn on In's site"}, "method": {"name": "r²SCAN+rVV10 supercell at one k-point, searched from several starting structures in PBEsol, corrected for its size, and set against HSE06's band edges", "program": "VASP 6.6.1, with our DFT code for the band edges and the permittivity, and pydefect 0.10.1 for the correction", "known_error": "Twenty-nine levels of Ti to Cu, nearly all in tetrahedral semiconductors, were 0.2 eV from measured ones on average, but both in gaps of over 3.5 eV were 0.8 too high; formation energies were 0.5 eV off for Schottky and Frenkel pairs, nearly all in halides, and a like calculation of neutral oxygen vacancies was 0.8 eV off."}, "notes": ["Where Mn has a partly filled d or f shell, its levels are less sure, since r²SCAN misplaces such a shell.", "Only the nearest neighbours are listed, so longer bonds may be left out.", "The remaining notes are on the crystal's structure and ground state.", "The ground state's two gaps alone don't show whether spin–orbit coupling has inverted the bands.", "Without spin–orbit coupling, a narrow gap in r²SCAN+rVV10 of a compound of Sb, Te, Hg or Tl can be too wide as well as too narrow.", "With spin–orbit coupling a gap in r²SCAN+rVV10 is usually too narrow, unless the bands are inverted, so it needn't be nearer the real one than the gap without."], "caution": "Some of these results are doubtful; see the notes after them.", "values": {"host_band_gap_eV": 0.81, "stable_charges": [0, -1], "transition_levels": [{"charges": "0/-1", "above_valence_band_eV": 0.15, "below_conduction_band_eV": 0.67}], "formation_energy_with_fermi_level_at_valence_band_top_eV": {"0": 1.06, "-1": 1.21}, "formation_energy_with_fermi_level_in_mid_gap_eV": 0.8, "growth_for_these_energies": {"favours_the_defect": "most", "chemical_potentials_from_elements_at_0_K_eV": {"Mn": -0.1, "In": -0.02}, "in_equilibrium_with": ["the phases into which the crystal would decompose, in its place", "solid InSb from the Materials Project", "solid MnSb from the Materials Project"]}, "unpaired_electrons": {"0": 4, "-1": 5}}, "structure": {"cell": {"a": 4.605, "c": 22.666}, "sites": [["Cd", "3a", 0, 0, 0], ["In", "3a", 0, 0, 0.4961], ["Sb", "3a", 0, 0, 0.123], ["Te", "3a", 0, 0, 0.6217]], "relaxed_in": "r²SCAN+rVV10", "starting_structure": "a calculated one, made by putting other elements into a structure from the Materials Project or the Crystallography Open Database and relaxing it with the learned potential PET-OMat"}, "ground_state": {"method": "r²SCAN+rVV10", "program": "our DFT code", "energy_above_hull_meV_per_atom": 17, "magnetic_order": "none"}, "notes_on_the_results": {"notes": ["Charges from +4 to −2 were calculated, in a supercell of 48 atoms whose images lie 12.2 Å apart. There, at one mean-value k-point, away from Γ, VASP relaxed 38 defect structures with PBEsol, and then, with r²SCAN+rVV10, the best at each charge that the defect held. A relaxation stops, often at its first step in the second functional, once it is predicted to gain under 4 meV more in the first or 8 meV in the second, and that gain is counted. One that runs out of steps may have up to 50 meV left. The size correction (after Kumagai and Oba) uses a static permittivity of 13.3 to 13.8 by axis. Across a direct gap of only 0.54 eV that permittivity may be too large, and so the correction too small.", "Aligned by the mean electrostatic potential, HSE06's valence-band top lies 0.15 eV below r²SCAN+rVV10's, and its conduction-band bottom 0.15 eV above r²SCAN+rVV10's, whose gap is 0.51 eV with the supercell's settings. These values leave out spin–orbit coupling, which narrows the ground state's gap by 0.23 eV. Unless it is said below, a deep level stays put while those edges move, so its depth changes by that edge's shift.", "At a charge of 0 the hole has a wide orbital made of the band's own states, so that hole's energy is counted from the valence-band top, and moves with it from r²SCAN to HSE06.", "At a charge of 0, with four unpaired electrons and 90% of the atoms' spin on one Mn, it has 1 Te at 2.66 Å and 3 Sb at 2.69 Å, where In had 3 Sb at 2.81 Å and 1 Te at 2.85 Å. At a charge of −1, with five unpaired electrons and 95% of the atoms' spin on one Mn, it has 1 Te at 2.68 Å and 3 Sb at 2.71 Å, where In had 3 Sb at 2.81 Å and 1 Te at 2.85 Å.", "These energies put the crystal 17 meV per atom above its competing phases of other formulas, which is within the functional's error, so it is taken as level with them, which narrows the chemical potentials' range or fixes them.", "With the Fermi level at the valence-band top, the formation energy is 4.95 eV at a charge of +4, 1.28 eV at +1 and 3.22 eV at −2. By these runs those charges are never stable, and in a larger cell the defect may not keep them.", "Elemental Mn is taken as antiferromagnetic, body-centred cubic δ-Mn. That came out below α-Mn, the real form at room temperature, in the collinear magnetic orders that we calculated."]}, "run_times": {"this_property": ["Our DFT code, r²SCAN single point, 2 runs (4 atoms): 4 s (64 k-points) and 8 s (256 k-points) on 4 vCPUs (Intel Xeon 6975P-C).", "Our DFT code, r²SCAN single point with band energies, 3 runs (4 atoms, 196 k-points): from 5 s (bands at 3 k-points) to 24 s (bands at 98 k-points) on 4 vCPUs, summing to 34 s.", "Our DFT code, HSE06 single point (4 atoms, 108 k-points): 27 s on 16 vCPUs (AMD EPYC).", "Our DFT code, r²SCAN DFPT Γ-point phonons, permittivity and Born charges with their ground state (4 atoms, 256 k-points, further k-points of its own for the field's response): 2.1 min on 4 vCPUs (Intel Xeon 6975P-C).", "pydefect, finite-size charge corrections, 38 runs: 2 to 3 s each on 4 vCPUs (AMD EPYC), summing to 82 s.", "Its runs, timed or not, include those on the perfect crystal, and any on an element, but not those behind its hull of competing phases."]}}